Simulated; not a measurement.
{"formula": "LiBa4Pu3O12", "space_group": "C2/m", "property": "orbital make-up of the electronic states", "method": {"name": "r²SCAN+U (U = 1 eV on Pu), with Löwdin's projections of the states", "program": "dft", "known_error": "We haven't tested it with a U on an f shell, and without a U another choice of orbitals often changes a share by 10 to 60% of itself, and typically moves a centre by 0.1 eV, or by 0.3 for an early metal's d and 0.7 for a metal's p."}, "notes": ["The DFT code projects the states on free atoms' orbitals, made orthogonal by Löwdin's method, and our own script averages over energy, so counts and shares are approximate.", "A shell's centre is the mean energy of the middle 80% of its filled states, over all its element's atoms, and its marks are the means around their 10% and 90% points. Its count includes its share of the bonds, so a formally empty shell has one too.", "What a shell has below the lowest energy that is counted, as in the 2s bands of N, O and F, is left out, so its count can be short.", "Energies are from the valence-band top, and states are counted down to −12 eV, or −17 for Ba 5p. A shell may have gaps between its marks, so its centre is a mean and needn't be a level. Weight in a distant band can pull a mark far out, and the centre too.", "The U lowers the filled states of the shell that it acts on and raises the empty ones, so these figures depend on its size.", "In reality the 5f states of Pu are much changed by spin–orbit coupling and by correlation, which are left out, so their figures are only a rough guide.", "The shares of the highest filled and the lowest empty state are means over any states that are degenerate with them. Those within 0.3 eV can differ, since a flatter band nearby can outweigh that state.", "The rest of the states lies in shells that aren't named, such as most elements' outer s, or in no orbital, as between the atoms. Most metals' empty p shells aren't projected on, so their neighbours' counts and shares take in part of that weight.", "The empty d shell of Ba is projected on for the shares, and not for the counts.", "The d shells of Ba and Pu are wide enough to take in part of the neighbours' states, so their weight in the filled states can be too high.", "These states are calculated without spin–orbit coupling, which would split Ba 5p.", "The remaining notes are on the crystal's structure and ground state.", "r²SCAN+U can choose the wrong magnetic order, or give one to a crystal that really has none."], "caution": "The crystal's structure or ground state is in some doubt; see the notes after the results.", "structure": {"cell": {"a": 8.625, "b": 12.278, "c": 7.475, "beta": 125.13}, "sites": [["Li", "2a", 0, 0, 0], ["Ba", "2c", 0, 0, 0.5], ["Ba", "2d", 0, 0.5, 0.5], ["Ba", "4e", 0.25, 0.25, 0], ["Pu", "2b", 0, 0.5, 0], ["Pu", "4f", 0.25, 0.25, 0.5], ["O", "4h", 0, 0.2195, 0.5], ["O", "4i", 0.2436, 0, 0.9477], ["O", "8j", 0.0868, 0.3732, 0.2462], ["O", "8j", 0.1603, 0.1357, 0.2678]], "relaxed_in": "r²SCAN+U (U = 1 eV on Pu)", "starting_structure": "a calculated one from the Alexandria database"}, "values": {"filled_shells": {"Ba 5p": {"electrons_per_atom": 5.9, "centre_eV": -11.95, "lower_mark_eV": -12.2, "upper_mark_eV": -11.2}, "Pu 6d": {"electrons_per_atom": 1.6, "centre_eV": -3.74, "lower_mark_eV": -4.6, "upper_mark_eV": -2.7}, "Pu 5f": {"electrons_per_atom": 4.8, "centre_eV": -1.83, "lower_mark_eV": -3.4, "upper_mark_eV": -0.5}, "O 2p": {"electrons_per_atom": 4.8, "centre_eV": -2.8, "lower_mark_eV": -4.1, "upper_mark_eV": -1.4}}, "shares_within_0.3_eV_of_the_valence_band_top_percent": {"Pu 5f": 58, "O 2p": 35, "Ba 5d": 3, "the rest": 3}, "shares_within_0.3_eV_of_the_conduction_band_bottom_percent": {"Pu 5f": 86, "O 2p": 10, "Ba 5d": 2, "the rest": 2}, "shares_of_the_highest_filled_state_percent": {"Pu 5f": 52, "O 2p": 44, "the rest": 4}, "shares_of_the_lowest_empty_state_percent": {"Pu 5f": 88, "O 2p": 7, "Ba 5d": 3, "the rest": 2}, "other_spins_edge_below_the_valence_band_top_eV": 0.23, "other_spins_edge_above_the_conduction_band_bottom_eV": 0.07, "top_and_bottom_have_opposite_spins": false}, "ground_state": {"method": "r²SCAN+U", "program": "dft", "energy_above_hull_meV_per_atom": 0, "magnetic_order": "ferrimagnetic", "kind_of_order_is_decided_in_this_method": false}, "notes_on_the_results": {"notes": ["The highest energy at which Ba 5p holds most of the states is −11.69 eV, and the next band begins 6.95 eV above that.", "The remaining notes are on the crystal's structure and ground state.", "The crystal's relaxation began in space group Im-3m with 20 atoms in the primitive cell, and didn't keep that symmetry.", "The ground state's moments on plutonium are the spins alone, without the orbital moments that spin–orbit coupling brings. The real moments on plutonium, and their order, may be quite different, or they may vanish.", "The magnetic order is undecided, since most of the net moment is that of Pu spins, alone or in chains or layers, on which the other spins' couplings largely cancel, and no order was obtained that differs only in that these alternate.", "The pattern of the opposed spins is in doubt, since the order that was lowest in rougher runs seems to lack a change of structure by which the ground state gained.", "The electrons with a U may settle in several states, and this is the lowest that a search found in this cell. An order of f orbitals can distort a crystal far more here than it really does."]}, "run_times": {"this_property": ["r²SCAN+U single point with density of states, 2 runs (20 atoms, 4×4×4 k-mesh, 9×9×9 k-mesh for the density of states, spin-polarised): 1.8 to 4.6 min each on 16 vCPUs.", "Of these, the runs added for the analysis of the shells (methods run: r²SCAN+U) used 29 vCPU-minutes.", "Of these, the runs added for the analysis of the band edges (methods run: r²SCAN+U) used 74 vCPU-minutes.", "A calculation may also rest on runs that weren't added for it."]}}